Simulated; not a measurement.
{"formula": "LaYSb2O8", "space_group": "I-4", "property": "Mössbauer parameters", "of": {"nucleus": "121Sb"}, "method": {"name": "r²SCAN", "program": "dft", "known_error": "In our tests its isomer shifts missed 16 measured ones by 0.5 mm/s on average, and its quadrupole couplings missed 83 measured ones of various elements, three of them Sb's, by 10% in the median."}, "notes": ["The parameters are for atoms at rest. Velocities are for the γ ray of 37.13 keV. The coupling is eQVzz, for the ground level's tabulated quadrupole moment Q of −543 mb (Stone, IAEA, INDC(NDS)-0833, 2021). A site's number counts its element's sites in the structure's order.", "The isomer shift is against InSb, from the density at the nucleus by a straight line that is fitted to the measured shifts of 16 sites. In our tests that line put InSb itself at +0.47 mm/s, and not at zero. How well it ranks similar crystals hasn't been tested.", "Spin–orbit coupling is left out, which can move the gradients at and beside Sb. In our tests it moved some heavy elements' by next to nothing, and Bi's in Bi₂Se₃ by over half.", "The remaining notes are on the crystal's structure and ground state.", "The gap in r²SCAN is typically 20 to 30% too narrow, by our tests."], "structure": {"cell": {"a": 5.32, "c": 11.421}, "sites": [["La", "2a", 0, 0, 0], ["Y", "2c", 0, 0.5, 0.25], ["Sb", "2b", 0, 0, 0.5], ["Sb", "2d", 0, 0.5, 0.75], ["O", "8g", 0.1637, 0.2512, 0.4104], ["O", "8g", 0.1811, 0.7484, 0.8335]], "relaxed_in": "r²SCAN", "starting_structure": "a calculated one from the Alexandria database"}, "values": {"sites": {"Sb1": {"isomer_shift_mm_per_s": 6.6, "quadrupole_coupling_mm_per_s": -2.14, "Vzz_1e21_V_per_m2": 4.89, "asymmetry": 0, "Vzz_axis": "along c"}, "Sb2": {"isomer_shift_mm_per_s": 6.49, "quadrupole_coupling_mm_per_s": -5.06, "Vzz_1e21_V_per_m2": 11.5, "asymmetry": 0, "Vzz_axis": "along c"}}, "mean_isomer_shift_mm_per_s": 6.55}, "ground_state": {"method": "r²SCAN", "program": "dft", "energy_above_hull_meV_per_atom": 69, "magnetic_order": "none"}, "notes_on_the_results": {"notes": ["By Löwdin's projections, Sb1's valence shell holds 1.01 s and 1.77 p electrons, of which the p orbital along the axis of Vzz holds 0.59 electrons, and the two across it 0.59 each on average; Sb2's valence shell holds 1.02 s and 1.76 p electrons, of which the p orbital along the axis of Vzz holds 0.58 electrons, and the two across it 0.59 each on average. These counts move charge from anions to cations, so they compare only between sites with like neighbours, and to about 0.03 electron. In our tests an imbalance of under 0.2 electron followed the gradient poorly. In a few test crystals an s electron was worth about −19 mm/s of shift, and a p electron +1."]}, "run_times": {"this_property": ["r²SCAN single point with electric field gradients (12 atoms, 245 k-points): 15 s on 4 vCPUs (AMD EPYC).", "r²SCAN single point (12 atoms, 245 k-points): 22 s on 4 vCPUs (AMD EPYC).", "Together these used 2.5 vCPU-minutes."]}}